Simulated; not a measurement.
{"formula": "Li5YO4", "space_group": "P2/m", "property": "electric field gradients and quadrupole couplings", "method": {"name": "r²SCAN", "program": "dft", "known_error": "In our tests on 74 crystals, 83 quadrupole couplings of various elements lay typically 10% from the measured ones, and within 25% four times in five, though small ones can be far off."}, "notes": ["The gradients are for atoms at rest. Vzz is the tensor's principal value of largest size. A coupling is the size of eQVzz/h, for the isotope's tabulated quadrupole moment Q (Stone, IAEA, INDC(NDS)-0833, 2021). A site's number counts its element's sites in the structure's order.", "The remaining notes are on the crystal's structure and ground state.", "The gap in r²SCAN is typically 20 to 30% too narrow, by our tests."], "values": {"sites": {"Li1": {"Vzz_1e21_V_per_m2": -0.095, "asymmetry": 0.39, "Vzz_axis": "towards a neighbouring O", "isotope": "7Li", "quadrupole_coupling_size_MHz": 0.092, "highest_NQR_line_MHz": 0.047}, "Li2": {"Vzz_1e21_V_per_m2": 0.196, "asymmetry": 0.57, "Vzz_axis": "towards a neighbouring O", "isotope": "7Li", "quadrupole_coupling_size_MHz": 0.19, "highest_NQR_line_MHz": 0.1}, "Li3": {"Vzz_1e21_V_per_m2": -0.198, "asymmetry": 0.33, "Vzz_axis": "at 12° to its shortest bond (to O)", "isotope": "7Li", "quadrupole_coupling_size_MHz": 0.192, "highest_NQR_line_MHz": 0.098}, "Y": {"Vzz_1e21_V_per_m2": -6.4, "asymmetry": 0.39}, "O1": {"Vzz_1e21_V_per_m2": 0.75, "asymmetry": 0.04, "isotope": "17O", "quadrupole_coupling_size_MHz": 0.466, "highest_NQR_line_MHz": 0.14}, "O2": {"Vzz_1e21_V_per_m2": -2.17, "asymmetry": 0.27, "isotope": "17O", "quadrupole_coupling_size_MHz": 1.34, "highest_NQR_line_MHz": 0.398}}}, "structure": {"cell": {"a": 5.322, "b": 3.307, "c": 5.525, "beta": 91.37}, "sites": [["Li", "1a", 0, 0, 0], ["Li", "2m", 0.3945, 0, 0.6884], ["Li", "2n", 0.3572, 0.5, 0.144], ["Y", "1f", 0, 0.5, 0.5], ["O", "2m", 0.2364, 0, 0.3296], ["O", "2n", 0.2685, 0.5, 0.8181]], "relaxed_in": "r²SCAN", "starting_structure": "a calculated one from the Open Quantum Materials Database"}, "ground_state": {"method": "r²SCAN", "program": "dft", "energy_above_hull_meV_per_atom": 39, "magnetic_order": "none"}, "run_times": {"this_property": ["r²SCAN single point with electric field gradients (10 atoms, 400 k-points): 12 s on 4 vCPUs (Intel Xeon)."]}}